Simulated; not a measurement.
{"formula": "Ag2Sc2TiS6", "space_group": "P-31m", "property": "infrared spectrum", "method": {"name": "r²SCAN, from the harmonic vibrations at Γ and the Born charges", "program": "dft", "known_error": "In our tests of r²SCAN on 200 measured infrared and Raman lines of 41 crystals, half of the frequencies were within 1.6% and nine in ten within 7%, soft ones worst, but no intensity was compared with a measurement."}, "notes": ["By symmetry, the optical modes are 2A1g + 5Eg, seen in Raman spectra alone; 4A2u + 5Eu, seen in infrared spectra alone; and A1u + 3A2g, seen in neither.", "Only a few kinds of bond are examined in naming a mode's motion, so it may also stretch others.", "The lines are at their harmonic, transverse frequencies. Stability away from Γ wasn't calculated. Intensities are areas, averaged over directions and for a mole of the formula as it's written. A relative one has the largest as 100, and is null where symmetry forbids the line. Brackets give the direction of the field that is absorbed. Only the main shares of the kinetic energy are given.", "The remaining notes are on the crystal's structure and ground state.", "r²SCAN puts Cu's and Ag's filled d levels too high, so such a compound's gap is typically 0.6 to 1.1 eV too narrow, and can close."], "structure": {"cell": {"a": 6.267, "c": 6.348}, "sites": [["Ag", "2c", "1/3", "2/3", 0], ["Sc", "2d", "1/3", "2/3", 0.5], ["Ti", "1b", 0, 0, 0.5], ["S", "6k", 0.3187, 0, 0.2746]], "relaxed_in": "r²SCAN", "starting_structure": "a calculated one from the Alexandria database"}, "values": {"infrared_active_lines": 9, "strongest_line_cm-1": 174, "its_intensity_km_per_mol": 5115, "total_intensity_km_per_mol": 9956, "highest_polar_longitudinal_frequency_cm-1": 384, "lines": [{"frequency_cm-1": 47, "symmetry": "Eg", "relative_intensity": null, "raman_active": true, "kinetic_energy": "Ag 99%"}, {"frequency_cm-1": 48, "symmetry": "Eu (⊥ c)", "relative_intensity": 2, "raman_active": false, "kinetic_energy": "Ag 60%, S 21%"}, {"frequency_cm-1": 80, "symmetry": "A2g", "relative_intensity": null, "raman_active": false, "kinetic_energy": "Ag 98%"}, {"frequency_cm-1": 113, "symmetry": "A2u (∥ c)", "relative_intensity": 0, "raman_active": false, "kinetic_energy": "Ag 47%, Ti 32%, S 21%"}, {"frequency_cm-1": 116, "symmetry": "A2u (∥ c)", "relative_intensity": 4, "raman_active": false, "kinetic_energy": "Ti 36%, Sc 35%, S 17%"}, {"frequency_cm-1": 152, "symmetry": "A2g", "relative_intensity": null, "raman_active": false, "kinetic_energy": "Sc 68%, S 32%"}, {"frequency_cm-1": 174, "symmetry": "Eu (⊥ c)", "relative_intensity": 100, "raman_active": false, "kinetic_energy": "Ti 63%, S 35%", "motion": "stretches Ti–S"}, {"frequency_cm-1": 194, "symmetry": "Eg", "relative_intensity": null, "raman_active": true, "kinetic_energy": "S 54%, Sc 46%"}, {"frequency_cm-1": 211, "symmetry": "Eu (⊥ c)", "relative_intensity": 54, "raman_active": false, "kinetic_energy": "S 60%, Sc 38%"}, {"frequency_cm-1": 224, "symmetry": "Eg", "relative_intensity": null, "raman_active": true, "kinetic_energy": "S 99%"}, {"frequency_cm-1": 250, "symmetry": "Eu (⊥ c)", "relative_intensity": 3, "raman_active": false, "kinetic_energy": "S 85%"}, {"frequency_cm-1": 254, "symmetry": "A2u (∥ c)", "relative_intensity": 4, "raman_active": false, "kinetic_energy": "S 90%", "motion": "stretches Ti–S"}, {"frequency_cm-1": 255, "symmetry": "Eg", "relative_intensity": null, "raman_active": true, "kinetic_energy": "S 95%"}, {"frequency_cm-1": 273, "symmetry": "A2g", "relative_intensity": null, "raman_active": false, "kinetic_energy": "S 67%, Sc 31%", "motion": "stretches Sc–S"}, {"frequency_cm-1": 278, "symmetry": "Eu (⊥ c)", "relative_intensity": 2, "raman_active": false, "kinetic_energy": "S 63%, Sc 26%", "motion": "stretches Sc–S"}, {"frequency_cm-1": 292, "symmetry": "A1g", "relative_intensity": null, "raman_active": true, "kinetic_energy": "S 100%", "motion": "stretches Sc–S"}, {"frequency_cm-1": 294, "symmetry": "Eg", "relative_intensity": null, "raman_active": true, "kinetic_energy": "S 52%, Sc 48%", "motion": "stretches Sc–S"}, {"frequency_cm-1": 298, "symmetry": "A1u", "relative_intensity": null, "raman_active": false, "kinetic_energy": "S 100%", "motion": "stretches Sc–S"}, {"frequency_cm-1": 324, "symmetry": "A1g", "relative_intensity": null, "raman_active": true, "kinetic_energy": "S 100%", "motion": "stretches Ti–S"}, {"frequency_cm-1": 341, "symmetry": "A2u (∥ c)", "relative_intensity": 26, "raman_active": false, "kinetic_energy": "Sc 45%, S 36%, Ti 18%", "motion": "stretches Sc–S"}]}, "ground_state": {"method": "r²SCAN", "program": "dft", "energy_above_hull_meV_per_atom": 18, "magnetic_order": "none"}, "notes_on_the_results": {"notes": ["The Born charges, as means over directions and each element's atoms, are 1.49 for Ag, 3.71 for Sc, 6.87 for Ti and −2.88 for S. A line's dipole needn't follow from the mean Born charges, since their principal values run from 2.10 to 4.52 for Sc, from 5.34 to 7.63 for Ti and from −3.90 to −1.85 for S."]}, "run_times": {"this_property": ["r²SCAN DFPT Γ-point phonons, permittivity and Born charges with their ground state (11 atoms, 5×5×5 k-mesh, further k-points of its own for the field's response): 69 s on 16 vCPUs (Intel Xeon)."]}}